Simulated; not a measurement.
{"property": "capture of carriers at a defect's level", "host": "bixbyite In₂O₃", "formula": "In2O3", "space_group": "Ia-3", "defect": "Ga on a site of In next to Mg on a site of In", "symbol": "Ga_In–Mg_In", "level": "(+2/+1)", "lies_on": "site 1 of In's 2 kinds (6 O at a mean 2.18 Å in the crystal) and site 2 of In's 2 kinds (6 O at a mean 2.19 Å in the crystal)", "series": ["Capture at the levels of Ga_In–Mg_In in bixbyite In₂O₃", "Capture at the (+2/+1) level of Ga_In in bixbyite In₂O₃, alone and with a neighbouring defect", "Capture at the (+2/+1) level of Mg_In in bixbyite In₂O₃, alone and with a neighbouring defect"], "method": "Every value is calculated by DFT, and not measured, in our plane-wave PAW DFT code. Each is under its method's name: the screened hybrid HSE06; DD-r²SCAN, which is r²SCAN with a share of 1/ε∞ = 0.232 of unscreened exact exchange; the middle-range hybrid HISS; or plain r²SCAN, whose gap is too narrow. The cell has 160 sites, on r²SCAN's lattice, with one mean-value k-point and smooth cutoffs centred on 510 eV (HSE06 and HISS) and 540 eV (DD-r²SCAN and r²SCAN). Each charge's start came from a search of many sites, shapes and spins in r²SCAN and HSE06, on an earlier build. HSE06 relaxed those starts. To find two states that a downhill path joins, one charge's structure is then given the other charge and relaxed. Each method relaxed both states at those spins, and followed each along the line through the minima, with closed shells kept unpolarised. Lower electronic states were searched for at both minima's structures, and not at the other points. The points take a looser SCF tolerance than the default, which moved a test's energy by under 0.2 meV. Where the carrier leaves its orbital on the defect, the difference of the two curves is extended as a straight line. Levels have Kumagai and Oba's correction (Phys. Rev. B 89, 195205), and count from that method's own band edges. The ions beyond the cell are added, as a second vibration that a point charge displaces, to the relaxation energies, Huang–Rhys factors, light, barriers and cross-sections. Cross-sections follow Alkauskas, Yan and Van de Walle (Phys. Rev. B 90, 075202), on each method's anharmonic curves. All take HSE06's electron–phonon coupling with the bands within 26 meV of the edge, uncorrected for the cell's charge, and a point charge's Sommerfeld factor at HSE06's harmonic mean mass. That analysis is by our own code. There is no spin–orbit coupling, dispersion term, vibrational entropy or narrowing of the gap by vibrations.", "lab_check": {"result": "This kind missed most of the marks that were set before it was compared with measurements. Only its levels passed. The figures are HSE06's, mostly for Si, Ge and GaN, and no gate oxide or silicon nitride was checked.", "levels": "Passed in HSE06 and DD-r²SCAN, and missed in the other two. 55 of 57 were found, and missed by 0.13 eV on average (10% of the gap), and by up to 0.67. DD-r²SCAN's missed by 0.13, HISS's by 0.18 and r²SCAN's by 0.28. Differences within a host missed by 0.14 eV, which is 90% of their mean size, though those over 0.2 eV had the right sign in 93% of pairs. The only three in oxides (Ga₂O₃ and ZnO) were all about 0.4 eV too shallow (34 to 71% of their depth). HSE06's gaps of GaN and AlN are 8% too narrow, and the other hybrids' 5 to 16% too wide. Oxides' gaps may be further off.", "relaxation_energies": "Missed. 20 were too large by 0.17 eV on average (53% of the measured mean), as an offset and not a factor, and the other hybrids' were larger still. In GaN about 0.07 eV of that comes from how the measured ones are defined. Changes within a host were good to 28%, and those over 0.1 eV had the right sign in 96% of pairs. Ten phonon energies were 37% too low, largely as they leave out the ions beyond the cell.", "light": "Missed. All 16 energies were too low, by 0.45 eV on average (17%; DD-r²SCAN's missed by 12% and HISS's by 11%) and by up to 1.3 in ZnO, though changes over 0.2 eV within a host all had the right sign. Ten widths in GaN were within 11% on average, but their order was unreliable.", "cross_sections": "Missed badly. 30 of 44 got a value. The 16 that release under three times their relaxation energy were off by a median factor of 10, and by up to 10⁵. The other 14 were off by a median factor of about 6,000, and by up to 10¹⁰ or more, nearly all too low, as were all 7 at attractive centres.", "barriers": "Missed. The cross-sections' own had a value for only 11, which missed by 0.02 eV on average, or as much as their size. Of the 16 classical barriers on the curves, 8 were under 0.1 eV, and the rest were 0.12 to 2.3 eV. So a high barrier or a small cross-section here doesn't show that the real capture is slow."}, "known_error": "A random sample, of 69 levels of 25 defects, was repeated in HSE06 in a cell about twice as large, at one k-point. In gaps over 2 eV the levels moved by 0.3% of the gap on average, the relaxation energies by 1.5% of their mean and the barriers by 5% of theirs. In narrower gaps those were 1.3%, 7% and 27%, the last mostly in a few cases. Cross-sections typically moved under twofold, but at worst by over 10⁵ (in Ge). By the later, fuller set of those repeats, about one in nine distances between the minima, and one in seven Huang–Rhys factors, moved by 10% or more. Searching 26 crossings in all coordinates changed their barriers by about 20% of their mean, and lowered 5 by over 0.1 eV. In a small cell, VASP's HSE06 repeated 172 sums of the two relaxation energies to 0.3% of their mean in the wider gaps, and to 0.5% in the narrower. In one more it ended in another electronic state, and was 55% higher. A barrier that rests on an extended curve is rough. Searching 61 defects again, with three times the random moves, found a lower state at 7 of their 183 stable charges (4%).", "definitions": "Q is the mass-weighted distance along the straight line from the higher charge's minimum (x = 0) to the lower's (x = 1). A charge's relaxation energy is its energy at the other's structure above its own minimum. Its phonon energy is from the cell's curvature along Q about that minimum, and its Huang–Rhys factor counts the phonons in its relaxation. A barrier on the curves is the least classical energy at which the two states meet, with the carrier at its band's edge. Tunnelling or a crossing off the line can make a real activation energy far lower, and a repulsive centre's field adds to it. Marcus's is (released − λ)²/4λ, for the mean relaxation energy λ, where the two are within twofold. A capture is inverted if it releases more than the final charge's relaxation energy. Light's energies are vertical ones, between the level and that band's edge. They're given where they lie in the gap and both charges keep the carrier on the defect, and don't show that it glows. A width is at half height, for a Gaussian. It takes one vibration along the line for all those in the cell, and so is narrower than they would give wherever soft and stiff ones both take part. A cross-section is for direct capture by many phonons alone, into one final structure, and is the coefficient over √(3kT/m), with the density-of-states mass. It leaves out capture through excited or hydrogen-like states, other vibrations, Auger capture and light, so a real one can be far larger. The carrier is taken to be in its band, though many oxides trap holes by themselves. A host's atom between the sites, with an empty site beside it, has sometimes just swung aside by about 1 Å, with its bonds whole. A small v is a vacancy.", "notes_with_values_in_HSE06_unless_they_name_another_method": ["In this host HSE06 traps a hole with no defect, about 0.12 eV from its band's edge. So a defect binds one only by as much as its level is deeper than that.", "Some of these results are doubtful; see the notes after them."], "band_gap_eV": {"HSE06": 2.6, "DD-r²SCAN": 3.52, "HISS": 3.55, "r²SCAN": 1.67}, "level_above_valence_band_eV": {"HSE06": 0.2, "DD-r²SCAN": 0.7, "HISS": 0.63, "r²SCAN": -0.28}, "distance_between_the_minima_u½Å": {"HSE06": 3.05, "DD-r²SCAN": 3.26, "HISS": 3.44, "r²SCAN": 1.24}, "longest_move_of_an_atom_Å": {"HSE06": 0.29, "DD-r²SCAN": 0.29, "HISS": 0.31, "r²SCAN": 0.07}, "part_of_each_relaxation_energy_from_ions_beyond_the_cell_eV": 0.22, "states": [{"charge": 2, "net_spin_μB": 3, "structure_in_HSE06": "One Mg lies on a 6-fold site of In, with 6 O at 2.10 to 2.27 Å. One Ga lies on a 6-fold site of In, with 4 O at 1.87 to 1.94 Å. Those two atoms are 3.51 Å apart.", "relaxation_is_a_rough_one_from_an_extended_curve_in": "HSE06, DD-r²SCAN, HISS and r²SCAN", "relaxation_energy_eV": {"HSE06": 0.77, "DD-r²SCAN": 0.99, "HISS": 1.19, "r²SCAN": 0.28}, "phonon_energy_meV": {"HSE06": 25, "DD-r²SCAN": 27, "HISS": 27, "r²SCAN": 16}, "Huang_Rhys_factor": {"HSE06": 25.0, "DD-r²SCAN": 32.0, "HISS": 39.0, "r²SCAN": 7.0}}, {"charge": 1, "net_spin_μB": 2, "structure_in_HSE06": "One Mg lies on a 6-fold site of In, with 6 O at 2.09 to 2.39 Å. One Ga lies on a 6-fold site of In, with 4 O at 1.87 to 1.94 Å. Those two atoms are 3.61 Å apart.", "relaxation_energy_eV": {"HSE06": 1.33, "DD-r²SCAN": 1.41, "HISS": 1.51, "r²SCAN": 0.39}, "phonon_energy_meV": {"HSE06": 35, "DD-r²SCAN": 34, "HISS": 34, "r²SCAN": 31}, "Huang_Rhys_factor": {"HSE06": 35.0, "DD-r²SCAN": 38.0, "HISS": 41.0, "r²SCAN": 8.7}}], "electron_capture": {"reaction": "Ga_In–Mg_In(+2) + e⁻ → Ga_In–Mg_In(+1)", "centre": "attractive", "energy_released_eV": {"HSE06": 2.4, "DD-r²SCAN": 2.82, "HISS": 2.91, "r²SCAN": 1.95}, "barrier_rests_on_an_extended_curve_in": "HSE06, DD-r²SCAN, HISS and r²SCAN", "Marcus's_barrier_eV": {"HSE06": 0.43, "DD-r²SCAN": 0.55, "HISS": 0.45, "r²SCAN": 1.93}, "emitted_light_eV": {"HSE06": 1.07, "DD-r²SCAN": 1.42, "HISS": 1.4, "r²SCAN": 1.56}, "its_width_at_0_K_eV": {"HSE06": 0.54, "DD-r²SCAN": 0.53, "HISS": 0.53, "r²SCAN": 0.37}, "doubts_on_the_cross_section": "An attractive centre often captures much faster through its hydrogen-like states.", "direct_multiphonon_cross_section_at_300_K_cm²": {"HSE06": 1.4e-18, "DD-r²SCAN": 3e-20, "HISS": 2.8e-20}, "its_range_among_the_hybrids_in_decades": 1.7, "in_HSE06": {"coupling_eV_per_u½Å": 0.0043, "coupling_taken_at": "Ga_In–Mg_In(+2)", "Sommerfeld_factor_at_300_K": 14.0, "coefficient_at_300_K_cm³_per_s": 3.5e-11, "cross_section_cm²": {"150 K": 2.8e-19, "450 K": 3.7e-18}, "its_activation_energy_near_300_K_eV": 0.07}}, "hole_capture": {"reaction": "Ga_In–Mg_In(+1) + h⁺ → Ga_In–Mg_In(+2)", "centre": "repulsive", "energy_released_eV": {"HSE06": 0.2, "DD-r²SCAN": 0.7, "HISS": 0.63, "r²SCAN": -0.28}, "barrier_rests_on_an_extended_curve_in": "DD-r²SCAN and HISS", "barrier_on_the_curves_eV": {"DD-r²SCAN": 0.03, "HISS": 0.08}, "Marcus's_barrier_eV": {"HSE06": 0.17, "DD-r²SCAN": 0.05, "HISS": 0.09, "r²SCAN": 0.28}, "absorbed_light_that_frees_the_carrier_eV": {"HSE06": 1.53, "DD-r²SCAN": 2.1, "HISS": 2.15, "r²SCAN": 0.11}, "doubts_on_the_cross_section": "A point charge overstates the repulsion of so heavy or weakly screened a carrier.", "direct_multiphonon_cross_section_at_300_K_cm²": {"HSE06": 3.4e-23, "DD-r²SCAN": 3.6e-21, "HISS": 4.5e-22}, "its_range_among_the_hybrids_in_decades": 2.0, "in_HSE06": {"coupling_eV_per_u½Å": 0.0069, "coupling_taken_at": "Ga_In–Mg_In(+2)", "Sommerfeld_factor_at_300_K": 3.1e-06, "coefficient_at_300_K_cm³_per_s": 1.8e-16, "cross_section_cm²": {"150 K": "under 1e-24", "450 K": 8.3e-22}, "its_activation_energy_near_300_K_eV": 0.23}}, "agreement_between_methods": {"the_level_lies": {"in the gap's lower half": "HSE06, DD-r²SCAN and HISS", "outside the gap": "r²SCAN"}, "the_lower_barrier_on_the_curves_is": {"neither, within 0.05 eV or both too high": "HSE06", "the hole's": "DD-r²SCAN, HISS and r²SCAN"}, "the_electron's_capture_is": {"inverted": "HSE06, DD-r²SCAN, HISS and r²SCAN"}, "the_hole's_capture_is": {"not inverted": "HSE06, DD-r²SCAN, HISS and r²SCAN"}, "range_of_λ_among_the_hybrids_as_percent_of_its_mean": 25}, "atoms_in_HSE06": {"orbital_that_takes_the_carrier": "By Löwdin's projections at x = 0.5 and one k-point, which can make like atoms differ, it has 51% on O8 (mostly p), 19% on O11 (mostly p) and 7% on O6 (mostly p), and 7% on the half of the atoms that is furthest from the defect.", "bonds_and_near_distances_that_change_most_Å_from_+2_to_+1": ["O8–O11 2.54 → 2.95", "In2–O8 2.623 → 2.219", "In5–O11 2.442 → 2.254", "O3–Mg1 2.273 → 2.393", "In1–O8 2.288 → 2.182", "In4–O12 2.181 → 2.253", "In3–O6 2.182 → 2.112"], "columns": "atom | place at x = 0, in Å from the defect's middle | move to x = 1, in Å | moments at x = 0 and 1, in μB | Bader charges likewise", "nearest_atoms": ["Mg1 | -1.22 -0.03 1.26 | -0.08 0.01 0.09 | 0.01 0.01 | 1.76 1.76", "Ga1 | 1.22 0.03 -1.26 | 0.00 0.01 0.01 | 0.01 0.01 | 1.94 1.94", "O1 | 2.39 -0.96 -0.19 | 0.00 0.00 0.00 | 0.01 0.01 | -1.32 -1.33", "O2 | 2.38 0.99 -2.37 | 0.00 0.00 0.00 | 0.02 0.02 | -1.32 -1.32", "O3 | 0.30 1.11 0.01 | 0.02 0.03 0.01 | 0.05 0.06 | -1.35 -1.34", "O4 | 0.28 -1.09 -2.54 | 0.00 0.01 0.01 | 0.05 0.05 | -1.30 -1.30", "O5 | -0.45 -1.60 0.10 | -0.02 0.03 0.01 | 0.80 0.81 | -0.85 -0.84", "O6 | -2.62 -1.23 2.27 | -0.01 -0.11 -0.01 | 0.05 0.01 | -1.34 -1.37", "O7 | -2.55 0.94 -0.10 | 0.01 -0.01 0.01 | 0.00 0.00 | -1.36 -1.36", "O8 | -1.98 1.57 2.47 | -0.18 -0.17 0.14 | 0.67 0.00 | -0.95 -1.38", "O9 | 0.13 -0.94 2.67 | -0.01 -0.01 0.01 | 0.00 0.00 | -1.36 -1.36", "O10 | -0.44 1.73 -2.66 | 0.00 0.00 0.01 | 0.69 0.70 | -0.89 -0.88", "In1 | -3.78 2.19 1.21 | 0.05 -0.04 0.09 | 0.00 0.00 | 1.98 1.97", "In2 | -3.47 -0.09 3.86 | 0.07 0.07 -0.06 | 0.01 0.00 | 1.95 1.97", "In3 | -3.75 -2.83 1.30 | -0.01 -0.03 -0.01 | 0.00 0.00 | 1.97 1.97", "O11 | -0.32 3.49 2.54 | 0.10 0.13 0.05 | 0.21 0.00 | -1.21 -1.31", "In4 | -1.20 2.55 4.25 | -0.03 -0.03 -0.11 | 0.00 0.00 | 1.98 1.97", "O12 | 0.22 3.77 5.37 | -0.02 -0.01 0.01 | 0.00 0.00 | -1.30 -1.31", "In5 | 1.01 5.09 3.83 | -0.01 -0.02 -0.02 | 0.00 0.00 | 1.96 1.97"]}, "curves_in_HSE06": {"columns": "x | Q in u½Å | the cell's energy in eV above its own minimum, of Ga_In–Mg_In(+2) | of Ga_In–Mg_In(+1). Brackets mark a point that the curve leaves out, as one charge's electrons are changing their state there or before it, and a dash one that wasn't obtained.", "points": ["-1.69 | -5.17 | 2.623 | –", "-1.28 | -3.92 | 1.423 | –", "-0.87 | -2.66 | 0.619 | –", "-0.46 | -1.41 | 0.165 | (1.324)", "0.00 | 0.00 | 0.000 | 1.109", "0.25 | 0.76 | 0.042 | 0.646", "0.50 | 1.53 | 0.156 | 0.300", "0.75 | 2.29 | 0.314 | 0.079", "1.00 | 3.05 | (0.448) | 0.000", "1.34 | 4.09 | (0.633) | 0.169", "1.63 | 4.96 | (1.097) | 0.640", "1.89 | 5.77 | – | 1.451", "2.13 | 6.52 | – | 2.664"]}, "host_crystal": {"primitive_cell_Å": ["5.0785 5.0785 5.0785", "5.0785 -5.0785 -5.0785", "-5.0785 5.0785 -5.0785"], "supercell_matrix": [[-1, 1, 0], [-1, -1, -2], [-1, -2, -1]], "nearest_image_Å": 14.4, "means_over_directions_in_r²SCAN": {"optical_permittivity": 4.31, "static_permittivity": 10.5, "mean_longitudinal_optical_phonon_meV": 70}, "masses_of_one_band_and_valley_in_HSE06": {"electron": {"density_of_states": 0.22, "harmonic_mean": 0.22}, "hole": {"density_of_states": 5.0, "harmonic_mean": 4.4}}}, "notes_on_the_results": {"notes_with_values_in_HSE06_unless_they_name_another_method": ["The search for starts, in HSE06 or r²SCAN, met a state well under its own lowest Ga_In–Mg_In(+2), at this charge or another, in which the host had rearranged further or another defect had formed. That state wasn't taken as a start.", "The search for starts, in HSE06 or r²SCAN, met a state well under its own lowest Ga_In–Mg_In(+1), at this charge or another, in which the host had rearranged further or another defect had formed. That state wasn't taken as a start.", "In r²SCAN an atom ended over 0.25 Å from its start, so the values are for another structure than HSE06's.", "In r²SCAN the level lies outside the gap, so one of the two charges would give up its carrier to a band.", "With no defect, this host traps two holes in HSE06 as an O–O bond, and this level is little deeper than that, if at all. "]}, "run_times": ["HSE06 relaxation and search for lower electronic states in our DFT code, 3 runs (160 atoms): 34 to 43 s each on one H100.", "HSE06 in our DFT code: both charges' relaxations, the points of both curves, and the searches for lower electronic states (160 atoms): 310 s on one H100.", "HSE06 relaxation of the perfect supercell, and band edges in the primitive cell, in our DFT code (160 atoms): 18 s on one H200.", "HSE06 electron–phonon couplings with the band edges in our DFT code (160 atoms): 180 s on one H100.", "DD-r²SCAN in our DFT code: both charges' relaxations, the points of both curves, and the searches for lower electronic states (160 atoms): 385 s on one H100.", "DD-r²SCAN relaxation of the perfect supercell, and band edges in the primitive cell, in our DFT code (160 atoms): 17 s on one H100.", "HISS in our DFT code: both charges' relaxations, the points of both curves, and the searches for lower electronic states (160 atoms): 396 s on one H100.", "HISS relaxation of the perfect supercell, and band edges in the primitive cell, in our DFT code (160 atoms): 38 s on one H200.", "r²SCAN in our DFT code: both charges' relaxations, the points of both curves, and the searches for lower electronic states (160 atoms): 1,516 s on 32 vCPUs (AMD EPYC 9755).", "r²SCAN relaxation of the perfect supercell, and band edges in the primitive cell, in our DFT code (160 atoms): 28 s on 32 vCPUs (AMD EPYC)."]}